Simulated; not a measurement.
{"formula": "MgCdSeS", "space_group": "P3m1", "property": "lattice thermal conductivity", "of": {"temperature_K": 300}, "method": {"name": "the phonons' Boltzmann equation with three-phonon, four-phonon and isotope scattering, and wave-like tunnelling between branches, on forces from r²SCAN+rVV10", "program": "The DFT code, phono3py 4.13 and FourPhonon 1.3, with our own scripts for the force constants", "known_error": "In our test of r²SCAN near 300 K on 44 crystals that are bonded in three dimensions, it lay typically 13% above single crystals' measured values and 50% above polycrystals', and one in ten was off by a factor of 2."}, "notes": ["Mg and Cd are ordered here on sites with like surroundings, over which a real sample may mix them at random. The conductivity is the ordered model's. Scattering by disorder is left out, so the disordered alloy's may be several times lower, above all where it mixes unlike masses.", "The conductivity is a mean over directions, for the perfect lattice as it is at 0 K, whether or not that survives to this temperature.", "The force constants were fitted to the forces in 150 randomly displaced supercells, with Born charges found by perturbation theory with r²SCAN.", "The strongest bonds set the cubic forces' share, which says little of a loosely held atom.", "The carriers' medians are weighted by the heat that each mode carries, and that of the free path needn't be the product of the other two. These medians follow whichever modes still carry the heat, so more scattering can raise them.", "Branches are counted from the lowest at each wavevector.", "The phonons' mesh has 3,971 wavevectors, and a listed mode's share of the heat is that of all its equivalent wavevectors together. The modes nearest Γ also stand for the longer waves that the mesh misses, so their shares, and those of the lowest frequencies, depend on the mesh. The four-phonon rates are sampled at random, so the lifetime and share of a mode that is scattered mostly that way can be far off.", "Tunnelling between branches is in the conductivity, and is left out of the shares of the heat and of the medians.", "The grains' walls are taken to scatter every phonon. The values by axis within one grain have the bulk crystal's tunnelling.", "Wavevectors q are in the reciprocal axes of the conventional cell.", "The remaining notes are on the crystal's structure and ground state.", "The gap in r²SCAN+rVV10 is typically 20 to 30% too narrow, by our tests."], "caution": "Some of these results are doubtful; see the notes after them.", "structure": {"cell": {"a": 4.158, "c": 6.79}, "sites": [["Mg", "1a", 0, 0, 0], ["Cd", "1b", "1/3", "2/3", 0.4708], ["Se", "1a", 0, 0, 0.6208], ["S", "1b", "1/3", "2/3", 0.0972]], "relaxed_in": "r²SCAN+rVV10", "starting_structure": "a calculated one from the Open Quantum Materials Database"}, "values": {"conductivity_W_per_m_K": 9.1, "conductivity_by_axis_W_per_m_K": {"a": 10, "b": 10, "c": 6.9}, "isotopically_pure_conductivity_W_per_m_K": 9.4, "conductivity_in_100_nm_grains_W_per_m_K": 5.4, "conductivity_by_axis_within_one_100_nm_grain_W_per_m_K": {"a": 6.5, "b": 6.5, "c": 3.3}, "frequency_below_which_heat_is_carried_in_100_nm_grains_cm-1": {"50%": 76, "90%": 170}, "percent_of_heat_by_the_lowest_three_branches_in_100_nm_grains": 48, "lattice_thermal_diffusivity_mm2_per_s": 6.0, "isochoric_heat_capacity_MJ_per_m3_K": 1.51, "heat_carriers": {"median_free_path_nm": 33, "median_speed_km_per_s": 2.1, "median_lifetime_ps": 18, "percent_of_heat_capacity_that_carries_half_the_heat": 3.5}, "frequency_below_which_heat_is_carried_cm-1": {"50%": 48, "90%": 139}, "percent_of_heat_by_frequency_cm-1": {"0 to 20": 16, "20 to 40": 26, "40 to 60": 15, "60 to 80": 10, "80 to 100": 7, "100 to 120": 9, "120 to 140": 8, "140 to 160": 3, "160 to 180": 2, "180 to 200": 1, "over 200": 4}, "percent_of_heat_by_branch": {"1": 15, "2": 23, "3": 25, "4": 19, "5": 9, "6": 3, "7 to 12": 4}, "modes_that_carry_the_most_heat": [{"branch": 3, "at": "q = (1/19, 0, 0)", "equivalent_wavevectors": 6, "frequency_cm-1": 21, "speed_km_per_s": 4.0, "lifetime_ps": 240, "percent_of_heat": 4.9}, {"branch": 2, "at": "q = (1/19, 0, 0)", "equivalent_wavevectors": 6, "frequency_cm-1": 10, "speed_km_per_s": 2.0, "lifetime_ps": 440, "percent_of_heat": 2.2}, {"branch": 3, "at": "q = (0, 1/19, 1/11)", "equivalent_wavevectors": 6, "frequency_cm-1": 28, "speed_km_per_s": 3.9, "lifetime_ps": 110, "percent_of_heat": 1.9}, {"branch": 3, "at": "q = (0, 0, 1/11)", "equivalent_wavevectors": 2, "frequency_cm-1": 21, "speed_km_per_s": 4.7, "lifetime_ps": 180, "percent_of_heat": 1.7}, {"branch": 2, "at": "q = (1/19, 0, 1/11)", "equivalent_wavevectors": 6, "frequency_cm-1": 14, "speed_km_per_s": 2.6, "lifetime_ps": 220, "percent_of_heat": 1.6}, {"branch": 1, "at": "q = (1/19, 0, 0)", "equivalent_wavevectors": 6, "frequency_cm-1": 9, "speed_km_per_s": 1.8, "lifetime_ps": 330, "percent_of_heat": 1.4}, {"branch": 3, "at": "q = (1/19, 0, 1/11)", "equivalent_wavevectors": 6, "frequency_cm-1": 27, "speed_km_per_s": 3.8, "lifetime_ps": 88, "percent_of_heat": 1.4}, {"branch": 2, "at": "q = (1/19, 1/19, 1/11)", "equivalent_wavevectors": 12, "frequency_cm-1": 18, "speed_km_per_s": 1.8, "lifetime_ps": 190, "percent_of_heat": 1.1}], "heat_capacity_weighted_anharmonic_linewidth_percent_of_frequency": 1.5, "cubic_forces_at_classical_thermal_displacements_percent_of_harmonic": 23, "four_phonon_percent_of_heat_carrying_phonons_scattering": 21, "tunnelling_percent_of_conductivity": 1}, "ground_state": {"method": "r²SCAN+rVV10", "program": "dft", "energy_above_hull_meV_per_atom": 64, "magnetic_order": "none"}, "notes_on_the_results": {"notes": ["The conductivity would be 31% higher without four-phonon scattering, and 4% lower in the relaxation-time approximation.", "Our own correction for the longest sound waves, which phono3py's mesh samples poorly, gives 8% of the conductivity.", "By the fitted force constants, the lowest optical mode at Γ is 57 cm⁻¹, moving the atoms mostly perpendicular to c, with 42% of its kinetic energy on S, 34% on Mg and 17% on Cd; and the lowest mode of the waves that double the cell, at A, is 30 cm⁻¹, moving the atoms mostly perpendicular to c, with 62% of its kinetic energy on Cd and 38% on Se. Under 40 cm⁻¹ the fit can be off by tens of cm⁻¹, and can hide a weak instability.", "A separate calculation of its harmonic spectrum, by frozen waves, found no imaginary mode at its own wavevectors."]}, "run_times": {"this_property": ["Drawing of randomly displaced supercells: 1 s on 4 vCPUs (AMD EPYC).", "r²SCAN+rVV10 single point, 56 runs: from 8 s (32 atoms, 2×2×2 k-mesh) to 34 s (32 atoms, 36 k-points) on 16 vCPUs (AMD EPYC), summing to 13 min.", "r²SCAN+rVV10 single point, 98 runs: from 10 s (16 atoms, 2×2×2 k-mesh) to 31 s (28 atoms, 8 k-points) on 4 vCPUs (AMD EPYC), summing to 31 min.", "r²SCAN DFPT permittivity and Born charges with their ground state (4 atoms, 196 k-points, further k-points of its own for the field's response): 44 s on 4 vCPUs (Intel Xeon 6975P-C).", "phono3py and FourPhonon, phonon Boltzmann transport with three-phonon scattering and randomly sampled four-phonon processes, after a fit of force constants to given forces (4 atoms, 3,971 three-phonon q-points): 6.0 min on 16 vCPUs (AMD EPYC).", "Together these used 7.1 vCPU-hours."]}}